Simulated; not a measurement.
{"formula": "Ca5YZn6", "space_group": "Cmmm", "property": "phonon-limited electrical resistivity", "method": {"name": "Harmonic phonons and their coupling to the electrons by linear response in r²SCAN, without spin–orbit coupling, and then the Boltzmann equation, whose result our own script scales to the converged plasma energy", "program": "dft", "known_error": "In our tests it gave 0.35 to 1.6 times the measured resistivities of 37 compounds, and typically 0.85 times."}, "notes": ["The mesh of phonons stands for a supercell 13 Å wide. The electrons' smearing of 0.4 eV, with which the phonons were calculated, can hide a weak charge-density wave. For the sums over the Fermi surface, the phonons and their coupling were interpolated onto a much denser mesh.", "The resistivity that is given without an axis is the inverse of the conductivity's mean over directions, the mean free path is a mean too, and the plasma energy a root mean square.", "In our tests on 20 superconductors, λ in r²SCAN was typically 1.5 times the value inferred from experiment."], "values": {"resistivity_300K_microohm_cm": 25, "resistivity_by_axis_300K_microohm_cm": {"a": 24, "b": 25, "c": 27}, "resistivity_rise_300K_percent_per_K": 0.35, "resistivity_77K_microohm_cm": 5.0, "resistivity_of_8nm_wire_along_best_of_three_axes_300K_microohm_cm": 39, "current_weighted_mean_free_path_300K_nm": 5.8, "drude_lifetime_300K_fs": 8.6, "electronic_thermal_conductivity_by_wiedemann_franz_300K_W_per_m_K": 29, "plasma_energy_eV": 4.8, "plasma_energy_by_axis_eV": {"a": 5.0, "b": 4.8, "c": 4.4}, "root_mean_square_fermi_speed_1e6_m_per_s": 0.59, "states_of_both_spins_at_fermi_level_per_eV_per_atom": 0.6, "electron_phonon_coupling_lambda": 0.45, "transport_electron_phonon_coupling": 0.49, "phonon_energy_below_which_half_of_the_transport_coupling_lies_meV": 9.6, "phonon_energy_below_which_half_of_the_resistivity_at_77K_lies_meV": 8.8}, "structure": {"cell": {"a": 5.132, "b": 15.415, "c": 7.273}, "sites": [["Ca", "2a", 0, 0, 0], ["Ca", "4i", 0, 0.3331, 0], ["Ca", "4j", 0, 0.3314, 0.5], ["Y", "2d", 0, 0, 0.5], ["Zn", "4l", 0, 0.5, 0.2679], ["Zn", "8n", 0, 0.1622, 0.2564]], "relaxed_in": "r²SCAN", "starting_structure": "a calculated one from the Alexandria database"}, "ground_state": {"method": "r²SCAN", "program": "dft", "energy_above_hull_meV_per_atom": 22, "magnetic_order": "none"}, "notes_on_the_results": {"notes": ["In μΩ cm, the resistivity is 1207 times the transport coupling, λ_tr, over the square of the plasma energy in eV, times 0.98 for how fully 300 K excites the phonons, and times 0.98 for the rest: the current favours the states that scatter least, and the bands change within kT of the Fermi level. The rise with temperature and the value at 77 K are by Ziman's formula, which at 77 K lay 10 to 80% above the full Boltzmann equation in our tests.", "The wire is a square one along c, the best of three directions at right angles, whose walls scatter every electron diffusely. Wires in other directions may differ: in our two tests on cubic metals, they gave up to 7% more in NiAl, and about twice as much in ReO₃.", "The mean free path isn't scaled to the converged plasma energy, and its convergence with the mesh for the Fermi surface wasn't checked. With an eighth of the points on the mesh for the Fermi surface, the resistivity comes out within 1%, and changes by up to 3% along single directions, and the wire's differs by 3%. The full mesh's density of states is within 3% of the converged one. The phonons' own mesh wasn't refined. At q = (0, 0, 0.5), q = (0, 1, 0), q = (0.5, 0.5, 0) and q = (0.5, 0.5, 0.5) in the reciprocal axes of the cell that is given, where a distortion would double the primitive cell, the phonons are merely interpolated, so an instability there could be missed."]}, "run_times": {"this_property": ["r²SCAN single point (12 atoms, 48 k-points): 17 s on 4 vCPUs (Intel Xeon).", "r²SCAN single point (12 atoms, 320 k-points): 11 s on 16 vCPUs (Intel Xeon).", "r²SCAN relaxation (12 atoms, 144 k-points, 2 steps): 7 s on 16 vCPUs (Intel Xeon).", "r²SCAN DFPT electron–phonon coupling with its ground state, Boltzmann resistivity and Eliashberg equations (12 atoms, 162 k-points, 6-point q-mesh, 3,072-point fine k- and q-mesh): 79 min on 60 vCPUs (Intel Xeon).", "Together these used 79 vCPU-hours."]}}